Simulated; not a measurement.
{"formula": "C7H5KO5S", "space_group": "P-1", "property": "band gap under pressure", "method": {"name": "r²SCAN+rVV10, from cells of slightly less and more volume with the shape and atoms relaxed, at 0 K", "program": "dft", "known_error": "In our tests of r²SCAN on nine mostly stiff crystals without moments, the gap's dE/d ln V was on average 1.0 eV from the measured one and its dE/dP 7 meV per GPa, though a soft crystal's error per GPa can be many times that."}, "notes": ["The remaining notes are on the crystal's structure and ground state.", "The gap in r²SCAN+rVV10 is typically 20 to 30% too narrow, by our tests."], "caution": "Some of these results are doubtful; see the notes after them.", "values": {"gap_slope_with_pressure_meV_per_GPa": -66.3, "gap_slope_with_log_volume_eV": 1.0, "least_direct_gap_slope_with_log_volume_eV": 0.14, "hydrostatic_bulk_modulus_GPa": 15.1}, "structure": {"cell": {"a": 6.224, "b": 7.496, "c": 9.819, "alpha": 107.57, "beta": 99.72, "gamma": 101.67}, "sites": [["K", "2i", 0.2001, 0.2692, 0.0564], ["H", "2i", -0.0115, 0.8566, 0.2829], ["H", "2i", 0.0734, 0.1996, 0.487], ["H", "2i", 0.2921, 0.6282, 0.8605], ["H", "2i", 0.375, 0.2798, 0.6434], ["H", "2i", 0.4321, 0.323, 0.4095], ["C", "2i", 0.0769, 0.7811, 0.4755], ["C", "2i", 0.1112, 0.8107, 0.3475], ["C", "2i", 0.1835, 0.6946, 0.6946], ["C", "2i", 0.2378, 0.7292, 0.562], ["C", "2i", 0.3091, 0.7856, 0.3054], ["C", "2i", 0.4384, 0.7105, 0.5214], ["C", "2i", 0.4723, 0.7366, 0.3917], ["O", "2i", 0.0055, 0.706, 0.7277], ["O", "2i", 0.2277, 0.9513, 0.1139], ["O", "2i", 0.2614, 0.6219, 0.0244], ["O", "2i", 0.342, 0.6433, 0.772], ["O", "2i", 0.4004, 0.1137, 0.8384], ["S", "2i", 0.3564, 0.8177, 0.1399]], "relaxed_in": "r²SCAN+rVV10", "starting_structure": "a measured one from the Crystallography Open Database"}, "ground_state": {"method": "r²SCAN+rVV10", "program": "dft", "energy_above_hull_meV_per_atom": 168, "band_gap_eV": 3.86, "magnetic_order": "none"}, "notes_on_the_results": {"notes": ["With 2% less and more volume (steps of 0.02 in ln V), and the shape and atoms relaxed, the pressure changes by +0.30 and −0.31 GPa, which is a bulk modulus of 15.1 GPa. Each 1% of volume changes a by 0.21%, b by 0.20% and c by 0.08%, and the angles too.", "The r²SCAN+rVV10 gap changes by −20 meV when squeezed and by +20 meV when stretched, so dE/d ln V is 1.00 eV and dE/dP is −66.3 meV per GPa.", "The least direct gap changes by −2 meV when squeezed and by +4 meV when stretched, so its dE/d ln V is 0.14 eV and its dE/dP is −9.4 meV per GPa.", "A slope of under 1 eV in the volume is within the method's error, so even its sign is unsure.", "The remaining notes are on the crystal's structure and ground state.", "Its volume ends 5% smaller than in the measured structure from which it began."]}, "run_times": {"this_property": ["r²SCAN+rVV10 relaxation in a fixed cell, 11 runs (38 atoms, 120 k-points): from 35 s (5 steps) to 91 s (9 steps) on 16 vCPUs (AMD EPYC), summing to 12 min.", "r²SCAN+rVV10 single point with band energies, 3 runs (38 atoms, 36 k-points, bands at 80 k-points): 16 to 21 s each on 16 vCPUs (AMD EPYC), summing to 55 s.", "Together these used 3.5 vCPU-hours."]}}